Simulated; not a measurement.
{"formula": "Ce4Y11S22", "space_group": "C2/m", "property": "a calculation that gave no result", "of": {"calculation": "Bader's analysis"}, "method": {"name": "Bader's analysis, for the crystal as relaxed in r²SCAN", "program": "dft"}, "notes": ["The remaining notes are on the crystal's structure and ground state.", "r²SCAN leaves the 4f electron of trivalent Ce at the Fermi level, which can make an insulator a metal. A partly filled 4f shell has several states in r²SCAN, and a calculation can end in one that is up to 0.1 eV per atom above the lowest.", "r²SCAN can give a metal moments that are too large, or that the real one lacks, and can choose the wrong order."], "caution": "The crystal's structure or ground state is in some doubt; see the notes after the results.", "structure": {"cell": {"a": 39.374, "b": 3.978, "c": 11.402, "beta": 91.72}, "sites": [["Ce", "4i", 0.1049, 0, 0.0101], ["Ce", "4i", 0.3676, 0, 0.3488], ["Y", "2a", 0, 0, 0], ["Y", "4i", 0.0703, 0, 0.3586], ["Y", "4i", 0.2023, 0, 0.9413], ["Y", "4i", 0.2645, 0, 0.3527], ["Y", "4i", 0.3418, 0, 0.6994], ["Y", "4i", 0.4616, 0, 0.2709], ["S", "4i", 0.0078, 0, 0.241], ["S", "4i", 0.0879, 0, 0.7526], ["S", "4i", 0.1355, 0, 0.452], ["S", "4i", 0.1684, 0, 0.1493], ["S", "4i", 0.1884, 0, 0.6905], ["S", "4i", 0.2552, 0, 0.1196], ["S", "4i", 0.2796, 0, 0.5916], ["S", "4i", 0.3507, 0, 0.0929], ["S", "4i", 0.4068, 0, 0.7897], ["S", "4i", 0.4425, 0, 0.4925], ["S", "4i", 0.4531, 0, 0.0311]], "relaxed_in": "r²SCAN", "starting_structure": "a calculated one from the Materials Project"}, "ground_state": {"method": "r²SCAN", "program": "dft", "energy_above_hull_meV_per_atom": 0, "magnetic_order": "antiferromagnetic", "kind_of_order_is_decided_in_this_method": false}, "notes_on_the_results": {"notes": ["The DFT code has no result, since this run didn't finish.", "The remaining notes are on the crystal's structure and ground state.", "The magnetic order is undecided, since the lowest states are too close to rank with confidence.", "The ground state's Fermi level lies about 0.8 eV above a gap of about 0.9 eV, with 5 electrons between them for every 37 atoms."]}, "run_times": {"this_calculation": ["r²SCAN single point with Bader charges, with its SCF unconverged, 2 runs (74 atoms, 60 k-points, spin-polarised): 70 min to 2.3 h each on 32 vCPUs (AMD EPYC).", "r²SCAN single point with Bader charges, out of memory (74 atoms, 60 k-points, spin-polarised): 3 s on 32 vCPUs (AMD EPYC).", "Together these used 110 vCPU-hours."]}}